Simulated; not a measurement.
{"formula": "CsPu2Br6", "space_group": "C2/m", "property": "effective masses", "method": {"name": "r²SCAN+rVV10 without spin–orbit coupling or phonons, as the bare bands' conductivity masses, averaged over each edge's carriers at 300 K", "program": "The DFT code and BoltzTraP2 26.3.1"}, "notes": ["A carrier's mass is the harmonic mean over directions.", "The distance to the next band is the least at one k-point, among the states within 0.1 eV of the edge.", "A density-of-states mass is that of one band with both spins which would hold as many carriers.", "The moments are held in their order, which a real crystal may have lost at 300 K. Another order, even of nearly the same energy, can halve or double a heavy mass.", "Values are capped at 50 mₑ. A heavier mass is only rough, and the interpolation's noise can make it far too light.", "In reality an actinide's 5f bands are much changed by spin–orbit coupling and by correlation, which are left out, so the figures for any edge that is made of them are only a rough guide.", "Coordinates of k are in the reciprocal axes of the conventional cell.", "The remaining notes are on the crystal's structure and ground state.", "A partly filled 5f shell has several states in r²SCAN, and a calculation can end in one that is up to 0.1 eV per atom above the lowest, with another gap and another ranking of the magnetic orders. An order of the 5f electrons can distort a crystal far more here than it really does: in our tests it strained a cubic one by 3.5%. In our tests, r²SCAN put plutonium's dihalides, Pu₂Cl₅ and Pu₂Br₅ 50 to 150 meV per atom below mixtures of the metal and the trihalide. That is doubtful, since a study of the phase diagram of Pu and PuCl₃ found no lower chloride (Los Alamos report LADC-5728).", "r²SCAN puts the filled 5f levels of plutonium too high and the empty ones too low, so the real gap may be much wider than r²SCAN's, as it was by 1.5 to 2 eV in our tests of three dioxides.", "With spin–orbit coupling a gap in r²SCAN+rVV10 is usually too narrow, so it needn't be nearer the real one than the gap without.", "r²SCAN+rVV10 can choose the wrong magnetic order, or give one to a crystal that really has none."], "caution": "Some of these results are doubtful; see the notes after them.", "values": {"electron_mass_mₑ": 23, "electron_masses_by_direction_mₑ": {"along b": 11, "along a": 28, "along c": "over 50"}, "electron_density_of_states_mass_mₑ": 8.6, "effective_density_of_conduction_states_at_300_K_per_cm3": 6.3e+20, "conduction_bottom_at": "zone-boundary point k = (0, 1, 0)", "distance_to_the_next_conduction_band_of_its_spin_eV": 0.05, "distance_to_the_conduction_bottom_of_the_other_spin_eV": 1.46, "hole_mass_mₑ": "over 50", "hole_masses_by_direction_mₑ": {"along b": "over 50", "at 11° from the normal to the bc plane": "over 50", "at 11° from c": "over 50"}, "hole_density_of_states_mass_mₑ": 16, "effective_density_of_valence_states_at_300_K_per_cm3": 1.6e+21, "valence_top_at": "zone-boundary point k = (0, 1, 0.5)", "distance_to_the_next_valence_band_of_its_spin_eV": 0.39, "distance_to_the_valence_top_of_the_other_spin_eV": "over 3"}, "structure": {"cell": {"a": 7.877, "b": 12.914, "c": 7.338, "beta": 91.36}, "sites": [["Cs", "2a", 0, 0, 0], ["Pu", "4h", 0, 0.3319, 0.5], ["Br", "4i", 0.384, 0, 0.2609], ["Br", "8j", 0.207, 0.1928, 0.736]], "relaxed_in": "r²SCAN+rVV10", "starting_structure": "a guess, made by putting other elements into another crystal's structure, and relaxing or resizing it with learned potentials"}, "ground_state": {"method": "r²SCAN+rVV10", "program": "dft", "energy_above_hull_meV_per_atom": 30, "magnetic_order": "ferromagnetic", "kind_of_order_is_decided_in_this_method": false}, "notes_on_the_results": {"notes": ["Spin–orbit coupling, which is left out, takes much of r²SCAN+rVV10's gap, so the real masses may be far from these, and even several times lighter.", "Electrons, whose edge lies at the zone-boundary point k = (0, 1, 0): 10.7 mₑ along b, 28.3 along a and 290 along c, with a harmonic mean of 22.7. Their density-of-states mass, that of one band with both spins which would hold as many carriers as all their valleys do, is 8.59 mₑ. At the edge's own wavevector, the next band of its spin lies 0.20 eV higher. Among the states within 0.1 eV of the edge, that vertical distance falls to about 0.05 eV. The other spin's edge lies about 1.46 eV higher.", "The valence band comes within 0.02 eV of its top at the zone-boundary point k = (0, 1, 0) too.", "Holes, whose edge lies at the zone-boundary point k = (0, 1, 0.5): 120 mₑ along b, 200 at 11° from the normal to the bc plane and 1200 at 11° from c, with a harmonic mean of 210. Their band comes within 0.02 eV of that edge at the zone-boundary point k = (0, 1, 0), where the gap counts as direct. Their density-of-states mass, that of one band with both spins which would hold as many carriers as all their valleys do, is 16.1 mₑ. At the edge's own wavevector, the next band of its spin lies 0.42 eV lower. Among the states within 0.1 eV of the edge, that vertical distance falls to about 0.39 eV. The other spin's edge lies about 3.69 eV lower.", "The gap of these bands, 0.24 eV, is well under HSE06's, 0.56, so their edges may be other states than the real ones, or have other shapes.", "The remaining notes are on the crystal's structure and ground state.", "The crystal's relaxation began in space group P-31m with 9 atoms in the primitive cell, and didn't keep that symmetry.", "The ground state's moments on plutonium are the spins alone, without the orbital moments that spin–orbit coupling brings. The real moments on plutonium, and their order, may be quite different, or they may vanish.", "The magnetic order is undecided, since an order that lay near or below parallel spins in rougher runs has no final run on this structure."], "on_the_method": {"known_error": "We have no test on magnets or on bands as narrow as its electrons' and holes', whose masses depend strongly on the functional, and whose real carriers often hop as small polarons."}}, "run_times": {"this_property": ["r²SCAN+rVV10 single point with band energies, 4 runs (9 atoms, 5×5×5 k-mesh, spin-polarised): from 48 s (bands at 178 k-points) to 2.6 min (bands at 320 k-points) on 16 vCPUs, summing to 6.9 min.", "BoltzTraP2, band interpolation and Boltzmann transport (9 atoms, 7 bands, 198 irreducible k-points): 6 s on 4 vCPUs (Intel Xeon).", "Together these used 1.8 vCPU-hours."]}}